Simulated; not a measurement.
{"formula": "Cs3La3US8", "space_group": "R-3m", "property": "magnetic ground state among collinear orders", "method": {"name": "r²SCAN+rVV10", "program": "dft", "known_error": "On compounds of Ce, Yb and the actinides in our tests, it told rightly whether a magnet has a net moment or is an antiferromagnet in 29 of 41, and gave moments to 30 of 43 that have no magnetic order. Its competing phases and elements may have used any of our builds. Put on one zero, their energies agreed within 0.13 meV per atom in nine of ten, but about one magnetic run in fifty ended in another state."}, "notes": ["The moments are spins alone, and a site's is that within a sphere whose radius is about 0.4 of its atom's shortest bond.", "The values with spin–orbit coupling rest on a further run, with no atom moved and the spins started along c. All the others leave it out. A small change in an actinide's spin doesn't show that the coupling matters little.", "A partly filled 5f shell has several states in r²SCAN, and a calculation can end in one that is up to 0.1 eV per atom above the lowest, with another gap and another ranking of the magnetic orders.", "The moments on uranium are the spins alone, without the orbital moment, which opposes the spin and is usually as large or larger. The real moments on uranium, and their order, may be quite different, or they may vanish.", "r²SCAN puts the filled 5f levels of uranium too high and the empty ones too low, so the real gap may be much wider than r²SCAN's."], "caution": "Some of these results are doubtful; see the notes after them.", "values": {"magnetic_order": "ferromagnetic", "kind_of_order_is_decided_in_this_method": false, "net_moment_μB_per_formula_unit": 2.0, "magnetisation_T": 0.046, "site_moments_μB": {"U": 1.89}, "with_spin_orbit": {"sizes_of_spin_moments_μB": {"U": 1.76}, "net_spin_moment_μB_per_formula_unit": 1.88}, "without_it_on_the_same_k_points": {"sizes_of_spin_moments_μB": {"U": 1.89}, "net_spin_moment_μB_per_formula_unit": 2.0}, "list_of_orders_from_another_structure_or_filling": [{"order": "spins opposed in 2/3 of the U–U pairs at 8.47 Å and 2/3 at 9.49 Å", "energy_meV_per_magnetic_atom": -124}, {"order": "spins opposed in 2/3 of the U–U pairs at 8.47 Å and 1/3 at 9.49 Å", "energy_meV_per_magnetic_atom": -124}, {"order": "parallel spins", "energy_meV_per_magnetic_atom": 0}, {"order": "spins opposed in none of the U–U pairs at 8.47 Å and all at 9.49 Å", "energy_meV_per_magnetic_atom": 0.0}]}, "structure": {"cell": {"a": 8.489, "c": 24.341}, "sites": [["Cs", "9d", 0.5, 0, 0.5], ["La", "9e", 0.5, 0, 0], ["U", "3a", 0, 0, 0], ["S", "6c", 0, 0, 0.2707], ["S", "18h", 0.1578, 0.8422, 0.0598]], "relaxed_in": "r²SCAN+rVV10", "starting_structure": "a calculated one from the Alexandria database"}, "ground_state": {"method": "r²SCAN+rVV10", "program": "dft", "energy_above_hull_meV_per_atom": 24}, "notes_on_the_results": {"notes": ["By their coarse meshes of k-points, the list's energies can be several meV off.", "The magnetic order is undecided, since an order that lay near or below parallel spins in rougher runs has no final run on this structure. The values are for the lowest that has one.", "This is the lowest state found from seven collinear starts. The list's distances and energies, per U, are from rougher runs with fewer k-points, on the structure to which parallel spins first relaxed. With the two compared states relaxed and with the full k-points, the best other state lies 1.1 meV per U higher. The list leaves out the state without moments, which lies at +943. In the list, the states at 0 and 0.0 are metals.", "Parallel spins gain 130 meV per U on leaving the crystal's symmetry, under which the electrons share a degenerate level's orbitals equally. That comes from filling some of those orbitals rather than others, together with the distortion, and mostly from the filling if the atoms hardly move.", "Spin–orbit coupling, which the search of orders leaves out, splits an f shell's levels by itself, so the real crystal may gain nothing by distorting.", "A distortion to a lower symmetry shifts atoms by up to 0.01 Å, which is averaged out in the structure that is given. Before that averaging, U has 6 S (2 at 2.72 and 4 at 2.75 Å).", "Another order, which lay level with parallel spins in the rougher runs, has no final run on this state's structure. So their lead may be smaller.", "The list is from before parallel spins gained 130 meV per U, so its differences hold much of that gain, and aren't couplings of the spins."]}}